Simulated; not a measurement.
{"formula": "TbVB4", "space_group": "Pbam", "property": "plasma frequency and Fermi velocity", "method": {"name": "r²SCAN", "program": "Our DFT code and BoltzTraP2 26.3.1", "known_error": "In our tests on 28 metals, its plasma frequencies missed the measured ones by 13% in the median and were mostly too high, most of all in the magnets Fe and FeSn, at 1.7 and 2.6 times the measured."}, "notes": ["BoltzTraP2 interpolated the bands from 1008 irreducible k-points. The sums over the Fermi surface are at 300 K, without spin–orbit coupling. The plasma frequency is Drude's, unscreened. All electrons are taken to have one mean free path λ, which isn't calculated. Correlations that make electrons heavier are left out.", "The remaining notes are on the crystal's structure and ground state.", "Tb is calculated as trivalent, with its 4f electrons held in the core, so their moment and levels are left out. Its PAW file is pslibrary's, regenerated with an added f projector that was set by agreement with VASP."], "values": {"plasma_frequency_eV": 1.87, "rms_fermi_velocity_1e5_m_per_s": 2.8, "resistivity_times_mean_free_path_1e-16_ohm_m2": 43.0, "lowest_plasma_frequency_eV": 1.5, "highest_plasma_frequency_eV": 2.26, "resistivity_times_mean_free_path_along_best_axis_1e-16_ohm_m2": 33.4, "resistivity_times_mean_free_path_along_worst_axis_1e-16_ohm_m2": 67.0}, "structure": {"cell": {"a": 6.011, "b": 11.636, "c": 3.45}, "sites": [["Tb", "4g", 0.1238, 0.1515, 0], ["V", "4g", 0.1264, 0.4175, 0], ["B", "4h", 0.0235, 0.6915, 0.5], ["B", "4h", 0.1143, 0.5471, 0.5], ["B", "4h", 0.1368, 0.9674, 0.5], ["B", "4h", 0.2153, 0.8148, 0.5]], "relaxed_in": "r²SCAN", "starting_structure": "a calculated one from the Materials Project"}, "ground_state": {"method": "r²SCAN", "program": "our DFT code", "energy_above_hull_meV_per_atom": 0, "magnetic_order_without_4f_moments": "none"}, "notes_on_the_results": {"notes": ["The plasma frequency is 2.26 eV along c, 1.76 along b and 1.50 along a, with a root mean square of 1.87. On their own k-mesh, these sums have 0.17 states per eV and atom at the Fermi level.", "The resistivity times λ is 33.4 × 10⁻¹⁶ Ω m² along c, 40.2 along b and 67.0 along a, with a harmonic mean of 43.0."]}, "run_times": {"this_property": ["Our DFT code, r²SCAN single point with band energies, 7 runs (24 atoms, 180 k-points): from 12 s (bands at 66 k-points) to 39 s (bands at 1,008 k-points) on 16 vCPUs (AMD EPYC), summing to 2.5 min.", "BoltzTraP2, band interpolation and Boltzmann transport, 4 runs (24 atoms, 6 bands): from 2 s (66 irreducible k-points) to 7 s (1,008 irreducible k-points) on 4 vCPUs (Intel Xeon), summing to 14 s.", "Together these used 41 vCPU-minutes."]}}